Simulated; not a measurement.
{"formula": "MnFeRu2", "space_group": "P4/mmm", "property": "orbital make-up of the electronic states", "method": {"name": "r²SCAN, with Löwdin's projections of the states", "program": "our DFT code", "known_error": "In our tests on 61 crystals, our DFT code and VASP agreed within 0.05 eV on a centre and 1 point on a share nine times in ten, but another choice of orbitals often changes a share by 10 to 60% of itself, and typically moves a centre by 0.1 eV, or by 0.3 for an early metal's d and 0.7 for a metal's p."}, "notes": ["Our DFT code projects the states on free atoms' orbitals, made orthogonal by Löwdin's method, and our own script averages over energy, so counts and shares are approximate.", "A shell's centre is the mean energy of the middle 80% of its filled states, over all its element's atoms, and its marks are the means around their 10% and 90% points. Its count includes its share of the bonds, so a formally empty shell has one too.", "Energies are from the Fermi level, and states are counted down to −12 eV. A shell may have gaps between its marks, so its centre is a mean and needn't be a level. Weight in a distant band can pull a mark far out, and the centre too.", "Densities of states are of both spins, and are converged to about 5%, except beside narrow peaks and in dips. Those at the Fermi level are averaged over about 0.1 eV, so beside a steep edge they take in its tail.", "The rest of the states lies in shells that aren't named, such as most elements' outer s, or in no orbital, as between the atoms. Most metals' empty p shells aren't projected on, so their neighbours' counts and shares take in part of that weight.", "The remaining notes are on the crystal's structure and ground state.", "r²SCAN puts the magnetic metals Cr, Fe and Co too low in energy beside many of their compounds, so one that has been made can seem unstable, most of all where that element is among its competing phases.", "r²SCAN can give a metal moments that are too large, or that the real one lacks, and can choose the wrong order."], "caution": "The crystal's structure or ground state is in some doubt; see the notes after the results.", "structure": {"cell": {"a": 4.197, "c": 3.003}, "sites": [["Mn", "1a", 0, 0, 0], ["Fe", "1c", 0.5, 0.5, 0], ["Ru", "2e", 0, 0.5, 0.5]], "relaxed_in": "r²SCAN", "starting_structure": "a calculated one from the Alexandria database"}, "values": {"filled_shells": {"Mn 3d": {"electrons_per_atom": 5.5, "centre_eV": -2.99, "lower_mark_eV": -4.9, "upper_mark_eV": -1.0}, "Fe 3d": {"electrons_per_atom": 6.4, "centre_eV": -3.61, "lower_mark_eV": -5.3, "upper_mark_eV": -1.3}, "Ru 4d": {"electrons_per_atom": 7.5, "centre_eV": -2.75, "lower_mark_eV": -5.1, "upper_mark_eV": -0.8}}, "states_at_the_fermi_level_per_eV_per_atom": 0.71, "mean_states_per_eV_per_atom_in_ranges_from_the_fermi_level": {"−1.5 to 0 eV": 1.02, "−0.3 to 0 eV": 0.69, "0 to 0.3 eV": 0.69, "0 to 1.5 eV": 0.94}, "shares_at_the_fermi_level_percent": {"Ru 4d": 54, "Fe 3d": 16, "Mn 3d": 15, "the rest": 15}, "states_at_the_fermi_level_per_eV_per_atom_of_its_element": {"Mn 3d": 0.42, "Fe 3d": 0.46, "Ru 4d": 0.77}}, "ground_state": {"method": "r²SCAN", "program": "our DFT code", "energy_above_hull_meV_per_atom": 39, "magnetic_order": "antiferromagnetic"}, "notes_on_the_results": {"notes": ["Within 1.5 eV of the Fermi level the density of states, per eV and atom and averaged over about 0.1 eV, is highest (1.59) at the upper end of that range. Within 1.5 eV of the Fermi level it is lowest (0.63) at +0.25 eV.", "The remaining notes are on the crystal's structure and ground state.", "The crystal's relaxation moved far from the starting structure."]}, "run_times": {"this_property": ["Our DFT code, r²SCAN single point with density of states (16 atoms, 245 k-points, 1,568-point k-mesh for the density of states, spin-polarised): 89 s on 16 vCPUs (AMD EPYC)."]}}